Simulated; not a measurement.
{"formula": "FeIn2TiO6", "space_group": "P1", "property": "Bader charges", "method": {"name": "r²SCAN+U (U = 2.5 eV on Fe and 1.4 eV on Ti), with Bader's analysis of the density", "program": "our DFT code", "known_error": "In our tests on over 100 crystals, our DFT code's and VASP's mean charges of an element differed by 0.01 e in the median, and by about 0.3 e at most, in perchlorates, where our DFT code's match a calculation with all the electrons."}, "notes": ["A Bader charge is not an oxidation state: in a salt it's usually smaller, and in an alloy it also counts how the atoms share the space.", "Our own script averages the atoms' charges, and gives any maximum of the density on a bond between two like atoms of a non-metal or metalloid to those atoms.", "The remaining notes are on the crystal's structure and ground state.", "In our tests on oxides, the gap in r²SCAN with a U missed measured ones by 0.5 eV on average, and was about as often too wide as too narrow.", "r²SCAN+U can choose the wrong magnetic order, or give one to a crystal that really has none."], "values": {"mean_charges_e": {"Fe": 1.48, "In": 1.97, "Ti": 2.38, "O": -1.3}, "mean_basin_volumes_Å3": {"Fe": 9.8, "In": 11.9, "Ti": 7.0, "O": 12.7}}, "structure": {"cell": {"a": 5.312, "b": 5.335, "c": 5.616, "alpha": 91.2, "beta": 117.44, "gamma": 119.47}, "sites": [["Fe", "1a", 0, 0, 0], ["In", "1a", 0.4329, 0.714, 0.1531], ["In", "1a", 0.4328, 0.214, 0.6541], ["Ti", "1a", 0.0067, 0.5009, 0.5163], ["O", "1a", 0.1839, 0.7734, 0.3347], ["O", "1a", 0.1925, 0.8881, 0.8177], ["O", "1a", 0.4959, 0.6149, 0.8104], ["O", "1a", 0.5534, 0.4082, 0.332], ["O", "1a", 0.9224, 0.1402, 0.3225], ["O", "1a", 0.9236, 0.31, 0.8089]], "relaxed_in": "r²SCAN+U (U = 2.5 eV on Fe and 1.4 eV on Ti)", "starting_structure": "a calculated one from the Alexandria database"}, "ground_state": {"method": "r²SCAN+U", "program": "our DFT code", "energy_above_hull_meV_per_atom": 52, "magnetic_order": "antiferromagnetic"}, "run_times": {"this_property": ["Our DFT code, r²SCAN+U single point with Bader charges (20 atoms, 196 k-points, spin-polarised): 66 s on 16 vCPUs (AMD EPYC)."]}}